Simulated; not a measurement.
{"formula": "La2Ni4RhGe3", "space_group": "P-4m2", "property": "optical response and colour of a metal", "method": {"name": "r²SCAN", "program": "dft", "known_error": "In our tests on 21 metals, its reflectance near 633 nm missed the measured one by 4 percentage points in the median, but by 19 to 28 in copper, TiN and AuAl₂, and in an earlier test by 38 in VN."}, "notes": ["The spectrum is that of independent particles, without local fields or spin–orbit coupling. The free electrons' damping isn't calculated, but taken as 0.1 eV. The transitions between bands are smeared by 0.1 eV, and their lifetimes, which would smooth peaks and dips, are left out.", "A reflectance is a flat surface's at normal incidence, and the colour is that of its mirror reflection in daylight. They and ε are means over polarisations. The film is free-standing and has that mean ε, and the sunlight is AM1.5G. The sphere is far smaller than the wavelength, and a value for a range is a mean over photon energy.", "r²SCAN misplaces the f levels of La, so the transitions from or to them are unreliable.", "The lowest plasmon is taken as the first energy at which ε₁ rises through zero with an ε₂ under 2, or under 5 if that zero is sharp. The strongest peak of energy loss can lie far higher. Over 8 eV ε₁ often grazes zero, so the plasmon can be many eV wide, and another zero could have counted. Its energy hasn't been tested against measurement."], "structure": {"cell": {"a": 4.123, "c": 9.972}, "sites": [["La", "2g", 0, 0.5, 0.2534], ["Ni", "1a", 0, 0, 0], ["Ni", "1b", 0.5, 0.5, 0], ["Ni", "2g", 0, 0.5, 0.6364], ["Rh", "1c", 0.5, 0.5, 0.5], ["Ge", "1d", 0, 0, 0.5], ["Ge", "2g", 0, 0.5, 0.8786]], "relaxed_in": "r²SCAN", "starting_structure": "a calculated one from the Alexandria database"}, "values": {"unscreened_plasma_energy_of_free_electrons_eV": 3.74, "least_unscreened_plasma_energy_over_polarisations_eV": 2.15, "polarisation_of_plasmon_and_onset": "across c", "lowest_plasmon_eV": 14.49, "interband_onset_eV": null, "reflectance_percent": {"450 nm": 45, "550 nm": 48, "633 nm": 56, "650 nm": 57}, "permittivity_at_633_nm": {"ε1": -4.8, "ε2": 16}, "interband_ε2": {"0.5 eV": 70, "0.75 eV": 34, "1 eV": 26, "1.25 eV": 23, "1.5 eV": 23, "2 eV": 15, "3 eV": 11, "5 eV": 7.9}, "plasmonic_quality_−ε1/ε2_at_633_nm": 0.3, "colour_CIELAB": {"L*": 76, "a*": 4, "b*": 5, "C*": 7}, "sunlight_absorbed_by_an_opaque_piece_percent": 42, "daylight_through_a_10_nm_film_percent": 33, "width_of_hyperbolic_range_eV": 0.0, "absorption_of_a_small_sphere_in_water_um2_per_um3": {"400 to 700 nm": 19, "700 to 1350 nm": 6.0}, "mean_interband_ε2_from_800_to_2500_nm": 31}, "ground_state": {"method": "r²SCAN", "program": "dft", "energy_above_hull_meV_per_atom": 77, "magnetic_order": "none"}, "notes_on_the_results": {"notes": ["The free electrons' plasma energy is 3.74 eV (4.3 across c and 2.2 along c). The plasmon is given for light polarised across c, where the crystal conducts best. That polarisation's ε₁ first rises through zero at 2.88 eV, but with an ε₂ of 11 that is too damped to count as a plasmon. The lowest zero that is sharp, or has little loss, is the plasmon at 14.49 eV.", "For light polarised across c, the ε₂ of the transitions between bands is already over 1 at 0.3 eV, the lowest energy that is looked at, so no onset is given. A clear window, in which it stays under 1 just above the plasmon, is looked for only where the plasmon lies under 5 eV.", "At 633 nm, depending on the polarisation, it reflects 55% across c and 60% along c, a contrast of 5 points.", "The absorption of a small sphere of it in water has no strong, clear peak between 0.5 and 5 eV, but rises to 57 μm² per μm³ by 5 eV. The sphere's plasmon needs ε₁ near −3.5 and a small ε₂.", "From 3.06 eV to 3.95 eV, ε₁ is negative for one polarisation and positive for another, and that is the widest of several such stretches. But to count as hyperbolic it has to be larger in size than ε₂ in both, and no such range is 0.05 eV wide. Within that stretch it comes nearest at 3.36 eV, where ε is −1.1 + 10i across c and 1.8 + 11i along c."]}, "run_times": {"this_property": ["r²SCAN single point with independent-particle optics (10 atoms, 384 k-points, 192-point k-mesh for the optics, 181 bands, k·p interpolation between the k-points): 2.5 min on 4 vCPUs (Intel Xeon)."]}}